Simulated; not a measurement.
{"film": "amorphous In–Zn oxide (In:Zn = 1:1)", "defect": "one added H", "method": "Plane-wave PAW DFT in VASP 6.6.1, with the potentials In_d, Ga_d_GW, Zn, O and H, at 450 eV, in a periodic amorphous cell of about 72 metal atoms, made self-consistent at the one k-point (¼, ¼, ¼). Each run begins with a rough one in PBEsol, which in a charged cell gives a BRMIX warning, as it starts from neutral atoms. Every run is a single point at a structure that r²SCAN relaxed in our DFT code, in a cell that a learned potential had quenched. A defect's structure is a minimum from a search about one site. It needn't be the lowest there, nor its charge the stable one. The cell has one defect for about 100 O, and a uniform background cancels any charge. Its O are matched to the perfect film's by the least movement, which also names any vacant site, and a distance from the defect is from the nearest of that site and its H. r²SCAN and LAK are meta-GGAs, and HSE06 is a screened hybrid. A quadrupole coupling, as NMR sees it, is C_Q = eQV_zz/h, where V_zz is the largest principal value in size of the electric field gradient at the nucleus, with the atoms at rest and no spin. η is that tensor's asymmetry, from 0 to 1, and near 1 the sign of C_Q means little. Q is 2.85783 for ²H, −25.58 for ¹⁷O, 772 for ¹¹⁵In, 107 for ⁷¹Ga and 122 for ⁶⁷Zn, in mb (Pyykkö, Mol. Phys. 116, 1328, 2018), the last good to 8%. The cores are frozen, so their polarisation is left out. The atoms described are any H, any hydroxyl's O, the nearest metal to any H on metal and, where electrons are trapped, the nearby metal or pair of metals whose spheres gain most s electrons in r²SCAN. Beside an H, those must also match the metals that hold the electrons in our DFT code. If that leaves no O or no metal, the most changed one is added, which is that within 4 Å whose 1s level the defect moves most, up or down. In, Ga and Zn count as bonded to O within 2.65, 2.35 and 2.5 Å, and to H within 2.45, 2.2 and 2.25, and H to O within 1.3.", "film's_making": "The film is modelled by 7 cubic, periodic and stoichiometric cells of 162 atoms, with no surface and no hydrogen of their own. A learned potential cooled each from a melt, at 10 K/ps from 1,900 to 700 K, at no pressure. 5 more of this film's cells were dropped for beginning to crystallise. r²SCAN relaxed the cells to zero pressure, though a cube keeps a shear stress of about 1 GPa, and aged them: it put a vacancy (neutral, and +2) or a proton at each O, or a hydride beside each metal atom, relaxed, undid that and relaxed again, and kept any form that was over 0.04 eV lower with no O–O or metal–metal bond. A wider search can still find lower ones. A sputtered or ALD film isn't made so, and its structure may differ.", "known_errors": "Against PySCF's r²SCAN with all electrons in 11 small molecules, the gradients at In, Ga and Zn were on average 10 to 12% too small with the usual potentials, and 2 to 4% with semicore ones, which free the next s and p shells. With either they were about 4% too small at O, and 3% too large at H. In four cells of amorphous InGaZnO₄, semicore potentials raised In's by 10%, Ga's by 9% and Zn's by 4%. No value here is corrected for that. In five defects' cells with the usual potentials, a cutoff of 600 eV or four k-points moved an element's in r²SCAN by under 1% on average. No larger cell was tried, and no second code has repeated a film.", "lab_check": "Against seven measured couplings of Zn, Ga and O in crystalline oxides and hydroxides, r²SCAN's median miss was 20%, which misses our bar of 15%, LAK's 20% and HSE06's 18%. r²SCAN's were 20 to 26% too small at three Ga, 43% at the one Zn, and up to 17% too large at three O. With semicore potentials, which we tried afterwards, its median miss was 18%. We found none at In or H, or in a film.", "series": "Quadrupole couplings: added H atoms in amorphous In–Zn oxide (In:Zn = 1:1)", "cell": {"name": "cell 2, site 135", "atoms_with_no_defect": "In36 Zn36 O90", "side_Å": 12.77, "film's_density_g/cm³": 6.32}, "charge": "−1", "hydrogen_is": "a hydroxyl", "atoms_within_4_Å_of_the_defect_or_described_below,_by_their_numbers_in_this_cell,_xyz_in_Å": "H 162: 0.00 0.00 0.00; O 130: -0.22 0.36 -0.94; O 132: 0.05 -0.42 1.43; Zn 38: -0.66 -1.08 -2.19; Zn 47: -1.40 2.03 -0.89; Zn 71: 1.28 1.25 -1.99; In 6: -1.71 0.47 2.11; Zn 65: 1.54 0.15 2.59; Zn 63: 0.22 -2.22 2.23; O 88: 2.85 0.00 -1.48; O 140: -2.38 2.15 0.75; O 135: -3.12 -0.61 0.90; O 138: -1.72 -2.60 -1.44; O 102: -0.07 2.80 -2.06; O 109: 2.99 -0.65 1.69; O 89: 0.92 -2.01 -2.85; Zn 57: -1.21 -3.52 0.14; O 80: -1.50 -2.93 1.93; O 122: 1.87 3.33 0.39; O 81: -2.19 -0.34 -3.15; Zn 51: 2.81 -1.86 -2.05; In 34: -3.47 -1.56 -1.06; In 8: -1.02 2.31 4.19", "about_this_form": ["In r²SCAN this form's highest filled level lies over the conduction edge or within 0.3 eV of it, so in a larger cell the band may take its electrons.", "Its H is bonded as at charge +1, and metals nearby trap the two further electrons. Except in Ga-rich films with no In, such forms nearly always lie over their site's form at +1 in HSE06, even with the Fermi level at the conduction edge.", "The film doesn't go back once this defect is undone, so its changes include a lasting rearrangement."], "nuclei": [{"nucleus": "²H of atom 162", "is": "a hydroxyl's H", "neighbours_(and_how_many_O_each_metal_has)": "nearest O at 1.031 and 1.49 Å; its O has Zn at 1.96 Å (4 O), Zn at 2.03 Å (5 O), Zn at 2.04 Å (4 O)", "C_Q_MHz": {"r²SCAN": 0.132, "LAK": 0.127, "HSE06": 0.13}, "η": {"r²SCAN": 0.05, "LAK": 0.06, "HSE06": 0.05}}, {"nucleus": "¹⁷O of atom 130", "is": "a hydroxyl's O", "neighbours_(and_how_many_O_each_metal_has)": "Zn at 1.96 Å (4 O), Zn at 2.03 Å (5 O), Zn at 2.04 Å (4 O); H at 1.031 Å", "from_the_defect_Å": 1.03, "in_the_perfect_film": "Zn at 1.97 Å (4 O), In at 2.07 Å (5 O), Zn at 2.10 Å (5 O), Zn at 2.11 Å (5 O)", "moved_from_there_Å": 0.33, "in_the_perfect_film_in_r²SCAN": {"C_Q_MHz": -4.27, "η": 0.49}, "C_Q_MHz": {"r²SCAN": -2.87, "LAK": -3.02, "HSE06": -2.93}, "η": {"r²SCAN": 0.48, "LAK": 0.42, "HSE06": 0.49}}, {"nucleus": "¹¹⁵In of atom 6", "is": "a metal with a share of the trapped electrons", "neighbours": "O at 2.08, 2.15, 2.26 and 2.31 Å; nearest metal In at 2.87 Å", "from_the_defect_Å": 2.76, "in_the_perfect_film": "O at 2.01, 2.07, 2.10, 2.24 and 2.35 Å; nearest metal Zn at 2.99 Å", "moved_from_there_Å": 1.23, "s_electrons_gained_in_r²SCAN": 0.13, "in_the_perfect_film_in_r²SCAN": {"C_Q_MHz": 232, "η": 0.92}, "C_Q_MHz": {"r²SCAN": 175, "LAK": 186, "HSE06": 191}, "η": {"r²SCAN": 0.61, "LAK": 0.79, "HSE06": 0.75}}, {"nucleus": "¹¹⁵In of atom 8", "is": "a metal with a share of the trapped electrons", "neighbours": "O at 2.17, 2.20, 2.21, 2.21 and 2.37 Å; nearest metal In at 2.87 Å", "from_the_defect_Å": 4.89, "in_the_perfect_film": "O at 2.12, 2.13, 2.16, 2.20, 2.24 and 2.35 Å; nearest metal Zn at 2.99 Å", "moved_from_there_Å": 0.26, "s_electrons_gained_in_r²SCAN": 0.07, "in_the_perfect_film_in_r²SCAN": {"C_Q_MHz": 228, "η": 0.33}, "C_Q_MHz": {"r²SCAN": 185, "LAK": 186, "HSE06": 193}, "η": {"r²SCAN": 0.24, "LAK": 0.26, "HSE06": 0.25}}], "other_atoms_within_4_Å": {"columns": "the atom (and its neighbours), its distance from the defect in Å, C_Q in MHz in the perfect film in r²SCAN, the same here in r²SCAN, LAK and HSE06, and η here in r²SCAN", "rows": ["O 132 (InZn2, was In3Zn) 1.49 -3.93 -2.54 -2.32 -2.48 0.09", "Zn 38 (4 O) 2.53 19.3 17.0 17.2 17.2 0.62", "Zn 47 (4 O, was 5 O) 2.62 12.0 35.6 36.3 36.0 0.83", "Zn 71 (5 O) 2.68 23.5 23.8 24.5 24.0 0.16", "Zn 65 (4 O) 3.02 33.7 33.0 33.4 33.9 0.65", "Zn 63 (4 O) 3.16 18.4 22.5 22.8 22.8 0.48", "O 88 (In2Zn2) 3.21 3.73 3.70 3.51 3.78 0.48", "O 140 (In3Zn) 3.29 1.92 -1.07 -1.03 -1.19 0.73", "O 135 (In4) 3.31 1.49 2.25 2.01 2.47 0.44", "O 138 (InZn3) 3.43 -1.10 -1.04 -0.91 -1.21 0.73", "O 102 (InZn3) 3.48 2.74 -2.07 -1.98 -2.20 0.44", "O 109 (InZn2) 3.49 4.74 5.58 5.19 5.79 0.22", "O 89 (InZn3) 3.61 -1.97 -2.08 -1.96 -2.20 0.91", "Zn 57 (4 O) 3.73 21.3 25.5 26.0 26.1 0.81", "O 80 (InZn3, was In2Zn2) 3.82 -1.22 -2.96 -2.80 -3.13 0.84", "O 122 (InZn2) 3.84 3.06 3.23 2.88 3.49 0.51", "O 81 (In2Zn, was In2Zn2) 3.86 3.00 3.85 3.59 4.11 0.81", "Zn 51 (4 O) 3.95 -24.4 -25.9 -26.2 -27.4 0.22", "In 34 (5 O) 3.95 182 -201 -200 -213 0.68"]}, "run_times": ["r²SCAN ground state, with core levels and field gradients, in VASP, 2 runs (162 to 163 atoms): 531 to 1,083 s each on 16 vCPUs (AMD EPYC).", "LAK ground state, with core levels and field gradients, in VASP (163 atoms): 530 s on 16 vCPUs (Intel Xeon).", "HSE06 ground state, with core levels and field gradients, in VASP (163 atoms): 3,954 s on 16 vCPUs (Intel Xeon)."]}